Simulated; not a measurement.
{"formula": "NbPd12Zn3", "space_group": "P4/mmm", "property": "orbital make-up of the electronic states", "method": {"name": "r²SCAN, with Löwdin's projections of the states", "program": "our DFT code", "known_error": "In our tests on 61 crystals, our DFT code and VASP agreed within 0.05 eV on a centre and 1 point on a share nine times in ten, but another choice of orbitals often changes a share by 10 to 60% of itself, and typically moves a centre by 0.1 eV, or by 0.3 for an early metal's d and 0.7 for a metal's p."}, "notes": ["Our DFT code projects the states on free atoms' orbitals, made orthogonal by Löwdin's method, and our own script averages over energy, so counts and shares are approximate.", "A shell's centre is the mean energy of the middle 80% of its filled states, over all its element's atoms, and its marks are the means around their 10% and 90% points. Its count includes its share of the bonds, so a formally empty shell has one too.", "In our tests against measurement (in arXiv:1505.05245 and arXiv:2007.11150), r²SCAN put the d states of Zn and Cd 1.6 to 3.2 eV too high.", "Energies are from the Fermi level, and states are counted down to −12 eV, or −17 for Nb 4d and Zn 3d. A shell may have gaps between its marks, so its centre is a mean and needn't be a level. Weight in a distant band can pull a mark far out, and the centre too.", "Densities of states are of both spins, and are converged to about 5%, except beside narrow peaks and in dips. Those at the Fermi level are averaged over about 0.1 eV, so beside a steep edge they take in its tail.", "The rest of the states lies in shells that aren't named, such as most elements' outer s, or in no orbital, as between the atoms. Most metals' empty p shells aren't projected on, so their neighbours' counts and shares take in part of that weight."], "structure": {"cell": {"a": 3.896, "c": 15.531}, "sites": [["Nb", "1a", 0, 0, 0], ["Pd", "1c", 0.5, 0.5, 0], ["Pd", "1d", 0.5, 0.5, 0.5], ["Pd", "2h", 0.5, 0.5, 0.2502], ["Pd", "4i", 0, 0.5, 0.1246], ["Pd", "4i", 0, 0.5, 0.3762], ["Zn", "1b", 0, 0, 0.5], ["Zn", "2g", 0, 0, 0.2554]], "relaxed_in": "r²SCAN", "starting_structure": "a calculated one from the Alexandria database"}, "values": {"filled_shells": {"Nb 4d": {"electrons_per_atom": 3.9, "centre_eV": -3.25, "lower_mark_eV": -5.4, "upper_mark_eV": -0.6}, "Pd 4d": {"electrons_per_atom": 9.4, "centre_eV": -2.76, "lower_mark_eV": -4.8, "upper_mark_eV": -0.8}, "Zn 3d": {"electrons_per_atom": 10.0, "centre_eV": -6.92, "lower_mark_eV": -7.0, "upper_mark_eV": -6.3}}, "states_at_the_fermi_level_per_eV_per_atom": 0.88, "mean_states_per_eV_per_atom_in_ranges_from_the_fermi_level": {"−1.5 to 0 eV": 1.23, "−0.3 to 0 eV": 1.03, "0 to 0.3 eV": 0.56, "0 to 1.5 eV": 0.38}, "shares_at_the_fermi_level_percent": {"Pd 4d": 72, "Nb 4d": 7, "the rest": 21}, "states_at_the_fermi_level_per_eV_per_atom_of_its_element": {"Nb 4d": 0.96, "Pd 4d": 0.84, "Zn 3d": 0.019}}, "ground_state": {"method": "r²SCAN", "program": "our DFT code", "energy_above_hull_meV_per_atom": 49, "magnetic_order": "none"}, "notes_on_the_results": {"notes": ["Within 1.5 eV of the Fermi level the density of states, per eV and atom and averaged over about 0.1 eV, is highest (2.04) at −1.40 eV. Within 1.5 eV of the Fermi level it is lowest (0.21) at +0.40 eV."]}, "run_times": {"this_property": ["Our DFT code, r²SCAN single point with density of states (16 atoms, 243 k-points, 1,445-point k-mesh for the density of states): 36 s on 16 vCPUs (Intel Xeon)."]}}